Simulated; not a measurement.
{"formula": "PuS2O9", "space_group": "P-1", "property": "magnetic ordering temperature, exchange couplings and magnons", "method": {"name": "r²SCAN+U (U = 1 eV on Pu) fit to collinear orders' energies, with a classical Monte Carlo", "program": "The DFT code and UppASD 6.0.2", "known_error": "Our tests had too few crystals with such spins to give its error."}, "notes": ["These values belong to the calculated collinear order, which may well not be the real one, and another order would have others.", "The couplings are from the energies of collinear orders, with the relaxed crystal held. 18 runs were made, in cells of up to 48 atoms. The k-meshes have 16 to 36 points.", "The Curie–Weiss temperature is much rougher than an ordering temperature, and can have the wrong sign where couplings compete.", "With the same couplings, quantum spins S would have mean-field and Curie–Weiss temperatures (S + 1)/S times as large as these classical ones.", "With a U the couplings and magnons may still be too strong. Classical spins order too low, which can hide that in the temperature.", "The remaining notes are on the crystal's structure and ground state.", "r²SCAN+U can choose the wrong magnetic order, or give one to a crystal that really has none."], "caution": "The crystal's structure or ground state is in some doubt; see the notes after the results.", "values": {"neel_temperature_K": null}, "structure": {"cell": {"a": 6.501, "b": 6.849, "c": 8.002, "alpha": 87.39, "beta": 78.84, "gamma": 75.48}, "sites": [["Pu", "2i", 0.2041, 0.2003, 0.253], ["S", "2i", 0.0194, 0.7488, 0.1496], ["S", "2i", 0.3953, 0.2586, 0.6455], ["O", "2i", 0.0314, 0.7942, 0.6041], ["O", "2i", 0.0184, 0.2902, 0.0167], ["O", "2i", 0.0977, 0.5665, 0.2415], ["O", "2i", 0.147, 0.8949, 0.144], ["O", "2i", 0.2086, 0.136, 0.739], ["O", "2i", 0.3328, 0.3222, 0.4825], ["O", "2i", 0.3865, 0.4166, 0.7576], ["O", "2i", 0.4128, 0.9084, 0.3759], ["O", "2i", 0.4398, 0.1943, 0.1105]], "relaxed_in": "r²SCAN+U (U = 1 eV on Pu)", "starting_structure": "a guess, made by putting other elements into another crystal's structure, and relaxing or resizing it with learned potentials"}, "ground_state": {"method": "r²SCAN+U", "program": "dft", "energy_above_hull_meV_per_atom": 0, "magnetic_order": "antiferromagnetic", "kind_of_order_is_decided_in_this_method": false}, "notes_on_the_results": {"notes": ["Because of the f moments of Pu, none of the figures below is given as a value.", "They are fitted to E = −Σ J e·e over pairs of unit vectors, so a positive J favours parallel spins. There are 7 couplings, out to 6.5 Å, which take in those of longer bonds. Of the couplings, 1 is too small to tell from none, and taken as none. The fit misses the energies by 0.00 meV per spin, where those energies span 0.16 meV per spin. The spins are Pu 2.0 μB, by the orders' net moments. Spin–orbit coupling is left out, and the functional describes the f moments of Pu badly, so what follows may be far from the truth.", "The chief couplings in meV, each with the first atom's number of such neighbours and how their spins lie: Pu–Pu −0.04 (1 at 5.33 Å, opposed), −0.03 (1 at 5.37 Å, opposed), +0.01 (1 at 5.61 Å, opposed), −0.04 (1 at 6.12 Å, opposed), −0.02 (1 at 6.12 Å, opposed), −0.03 (1 at 6.31 Å, opposed).", "All of one atom's couplings add up to: Pu +0.16 meV. In such a sum each counts as positive where it favours this order. In the model, parallel spins lie 0.16 meV per spin above this order, with the structure held.", "In the model this order is stable against every small turn, so no spiral, canting or other order lies lower.", "In a classical Monte Carlo (UppASD) it orders at 0.40 K, against 0.60 K in mean field. The Curie–Weiss temperature is −0.60 K for these classical spins.", "Magnons, by UppASD's linear spin-wave theory without anisotropy: their band is 0.16 meV wide, and long waves travel at 0.10 km/s in the fastest direction and 0.05 in the slowest.", "The remaining notes are on the crystal's structure and ground state.", "The ground state's moments on plutonium are the spins alone, without the orbital moments that spin–orbit coupling brings. The real moments on plutonium, and their order, may be quite different, or they may vanish.", "The magnetic order is undecided, since the lowest states are too close to rank with confidence."]}, "run_times": {"this_property": ["r²SCAN+U single point, 18 runs (spin-polarised): from 18 s (24 atoms, 36 k-points) to 1.7 min (48 atoms, 18 k-points) on 16 vCPUs, summing to 15 min.", "UppASD, classical Heisenberg Monte Carlo temperature scan with the model's ground state and spin waves (2 spins and 6 couplings per cell, supercells of some thousands of spins): 28 s on 16 vCPUs (AMD EPYC).", "Together these used 4.2 vCPU-hours."]}}